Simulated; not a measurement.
{"formula": "Ba4Bi2O", "space_group": "I4mm", "property": "band gap under pressure", "method": {"name": "r²SCAN+rVV10, from cells of slightly less and more volume with the shape and atoms relaxed, at 0 K", "program": "dft", "known_error": "In our tests of r²SCAN on nine mostly stiff crystals without moments, the gap's dE/d ln V was on average 1.0 eV from the measured one and its dE/dP 7 meV per GPa, though a soft crystal's error per GPa can be many times that."}, "notes": ["The remaining notes are on the crystal's structure and ground state.", "The ground state's two gaps alone don't show whether spin–orbit coupling has inverted the bands.", "Without spin–orbit coupling, the gap in r²SCAN+rVV10 of a compound of Pb, Bi or Po can be far wider than the real one, as it is in PbTe and Bi₂Te₃.", "With spin–orbit coupling a gap in r²SCAN+rVV10 is usually too narrow, unless the bands are inverted, so it needn't be nearer the real one than the gap without."], "caution": "Some of these results are doubtful; see the notes after them.", "structure": {"cell": {"a": 5.26, "c": 18.766}, "sites": [["Ba", "2a", 0, 0, 0], ["Ba", "2a", 0, 0, 0.3436], ["Ba", "4b", 0, 0.5, 0.1632], ["Bi", "2a", 0, 0, 0.5276], ["Bi", "2a", 0, 0, 0.8024], ["O", "2a", 0, 0, 0.144]], "relaxed_in": "r²SCAN+rVV10", "starting_structure": "a calculated one from the Materials Project"}, "values": {"gap_slope_with_pressure_meV_per_GPa": -53.8, "gap_slope_with_log_volume_eV": 1.82, "least_direct_gap_slope_with_log_volume_eV": 1.82, "hydrostatic_bulk_modulus_GPa": 33.9}, "ground_state": {"method": "r²SCAN+rVV10", "program": "dft", "energy_above_hull_meV_per_atom": 0, "band_gap_eV": 0.86, "band_gap_with_spin_orbit_eV": 0.34, "magnetic_order": "none"}, "notes_on_the_results": {"notes": ["With 2% less and more volume (steps of 0.02 in ln V), and the shape and atoms relaxed, the pressure changes by +0.71 and −0.64 GPa, which is a bulk modulus of 33.9 GPa. Each 1% of volume changes a by 0.28% and c by 0.43%.", "The r²SCAN+rVV10 gap changes by −37 meV when squeezed and by +36 meV when stretched, so dE/d ln V is 1.82 eV and dE/dP is −53.8 meV per GPa.", "The gap stays direct, so the least direct gap has nearly the same slope.", "Spin–orbit coupling more than halves the gap in r²SCAN+rVV10, so these values, which leave it out, may be far off."]}, "run_times": {"this_property": ["r²SCAN+rVV10 relaxation in a fixed cell, 5 runs (7 atoms, 147 k-points): from 12 s (1 step) to 48 s (6 steps) on 16 vCPUs, summing to 2.6 min.", "r²SCAN+rVV10 single point with band energies, 3 runs (7 atoms, 100 k-points): from 19 s (bands at 18 k-points) to 29 s (bands at 21 k-points) on 4 vCPUs, summing to 77 s.", "Together these used 47 vCPU-minutes."]}}